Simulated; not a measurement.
{"formula": "CaYPtCu", "space_group": "F-43m", "property": "Bader charges", "method": {"name": "r²SCAN, with Bader's analysis of the density", "program": "our DFT code", "known_error": "In our tests on over 100 crystals, our DFT code's and VASP's mean charges of an element differed by 0.01 e in the median, and by about 0.3 e at most, in perchlorates, where our DFT code's match a calculation with all the electrons."}, "notes": ["A Bader charge is not an oxidation state: in a salt it's usually smaller, and in an alloy it also counts how the atoms share the space.", "Our own script averages the atoms' charges, and gives any maximum of the density on a bond between two like atoms of a non-metal or metalloid to those atoms.", "Electrons between the atoms, as in an electride, count as an atom's unless the density has a maximum there.", "The values leave out spin–orbit coupling."], "structure": {"cell": {"a": 6.932}, "sites": [["Ca", "4a", 0, 0, 0], ["Y", "4b", 0.5, 0.5, 0.5], ["Pt", "4c", 0.25, 0.25, 0.25], ["Cu", "4d", 0.75, 0.75, 0.75]], "relaxed_in": "r²SCAN", "starting_structure": "a calculated one from the Alexandria database"}, "values": {"mean_charges_e": {"Ca": 1.31, "Y": 1.65, "Pt": -2.01, "Cu": -0.96}, "mean_basin_volumes_Å3": {"Ca": 12.9, "Y": 15.8, "Pt": 32.0, "Cu": 22.6}}, "ground_state": {"method": "r²SCAN", "program": "our DFT code", "energy_above_hull_meV_per_atom": 106, "magnetic_order": "none"}, "run_times": {"this_property": ["Our DFT code, r²SCAN single point with Bader charges (4 atoms, 14×14×14 k-mesh): 17 s on 4 vCPUs (Intel Xeon)."]}}